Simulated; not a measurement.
{"formula": "VB3", "space_group": "R-3m", "property": "electric field gradients and quadrupole couplings", "method": {"name": "r²SCAN", "program": "dft", "known_error": "In our tests on 74 crystals, 83 quadrupole couplings of various elements lay typically 10% from the measured ones, and within 25% four times in five, though small ones can be far off."}, "notes": ["The gradients are for atoms at rest. Vzz is the tensor's principal value of largest size. A coupling is the size of eQVzz/h, for the isotope's tabulated quadrupole moment Q (Stone, IAEA, INDC(NDS)-0833, 2021). A site's number counts its element's sites in the structure's order."], "caution": "Some of these results are doubtful; see the notes after them.", "structure": {"cell": {"a": 2.934, "c": 24.955}, "sites": [["V", "6c", 0, 0, 0.0603], ["B", "6c", 0, 0, 0.1461], ["B", "6c", 0, 0, 0.215], ["B", "6c", 0, 0, 0.334]], "relaxed_in": "r²SCAN", "starting_structure": "a calculated one from the Open Quantum Materials Database"}, "values": {"sites": {"V": {"Vzz_1e21_V_per_m2": -2.05, "asymmetry": 0.0, "isotope": "51V", "quadrupole_coupling_size_MHz": 2.57, "highest_NQR_line_MHz": 0.551}, "B1": {"Vzz_1e21_V_per_m2": -0.97, "asymmetry": 0.0, "Vzz_axis": "along c (towards a neighbouring B)", "isotope": "11B", "quadrupole_coupling_size_MHz": 0.953, "highest_NQR_line_MHz": 0.476}, "B2": {"Vzz_1e21_V_per_m2": -0.5, "asymmetry": 0.0, "Vzz_axis": "along c (towards a neighbouring B)", "isotope": "11B", "quadrupole_coupling_size_MHz": 0.495, "highest_NQR_line_MHz": 0.247}, "B3": {"Vzz_1e21_V_per_m2": 0.26, "asymmetry": 0.0, "Vzz_axis": "along c", "isotope": "11B", "quadrupole_coupling_size_MHz": 0.253, "highest_NQR_line_MHz": 0.127}}}, "ground_state": {"method": "r²SCAN", "program": "dft", "energy_above_hull_meV_per_atom": 51, "magnetic_order": "none"}, "notes_on_the_results": {"notes": ["By Löwdin's projections, B1's p orbital along the axis of Vzz holds 0.88 electrons, and the two across it 0.73 each on average; B2's p orbital along the axis of Vzz holds 0.93 electrons, and the two across it 0.80 each on average; B3's p orbital along the axis of Vzz holds 0.94 electrons, and the two across it 0.88 each on average. These counts move charge from anions to cations, so they compare only between sites with like neighbours, and to about 0.03 electron. In our tests an imbalance of under 0.2 electron followed the gradient poorly.", "At V, a coarser mesh of k-points may change the gradient by up to a quarter, or by 0.04 × 10²¹ V/m² where it is small.", "The remaining notes are on the crystal's structure and ground state.", "Another structure of this formula, one from OQMD in space group C2/m, lies 16 meV per atom below the crystal."]}, "run_times": {"this_property": ["r²SCAN single point with electric field gradients, 2 runs (8 atoms): 4 s (3,456 k-points) and 6 s (6,272 k-points) on 16 vCPUs (AMD EPYC).", "r²SCAN single point (8 atoms, 1,568 k-points): 10 s on 4 vCPUs (AMD EPYC).", "Together these used 3.3 vCPU-minutes."]}}